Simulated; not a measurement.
{"formula": "Rb2CrCl5", "space_group": "P4/mmm", "property": "magnetic ground state among collinear orders", "method": {"name": "r²SCAN+U+rVV10 (U = 1 eV on Cr)", "program": "dft", "known_error": "On oxides and halides with a U in our tests, it told rightly whether a magnet has a net moment or is an antiferromagnet in 158 of 184, missed measured ordered moments by 0.3 μB on average, and gave an order to 10 of 11 that really have none. Its competing phases and elements may have used any of our builds. Put on one zero, their energies agreed within 0.13 meV per atom in nine of ten, but about one magnetic run in fifty ended in another state."}, "notes": ["The moments are spins alone, and a site's is that within a sphere whose radius is about 0.4 of its atom's shortest bond.", "In our tests on five chlorides and bromides, the gap in r²SCAN with a U was up to 1.5 eV too narrow."], "caution": "Some of these results are doubtful; see the notes after them.", "structure": {"cell": {"a": 7.01, "c": 4.745}, "sites": [["Rb", "2e", 0, 0.5, 0.5], ["Cr", "1a", 0, 0, 0], ["Cl", "1b", 0, 0, 0.5], ["Cl", "4j", 0.2366, 0.2366, 0]], "relaxed_in": "r²SCAN+U+rVV10 (U = 1 eV on Cr)", "starting_structure": "a guess, made by putting other elements into a structure that a learned potential had relaxed, and scaling its cell"}, "values": {"magnetic_order": "antiferromagnetic", "kind_of_order_is_decided_in_this_method": true, "net_moment_μB_per_formula_unit": 0.0, "site_moments_μB": {"Cr": [2.73, -2.73]}, "list_of_orders": [{"order": "the ground state's order (spins opposed in all of the Cr–Cr pairs at 4.74 Å and all at 7.01 Å)", "energy_meV_per_magnetic_atom": -15.5}, {"order": "spins opposed in all of the Cr–Cr pairs at 4.74 Å and half at 7.01 Å", "energy_meV_per_magnetic_atom": -15.0}, {"order": "spins opposed in all of the Cr–Cr pairs at 4.74 Å and none at 7.01 Å", "energy_meV_per_magnetic_atom": -14.4}, {"order": "spins opposed in none of the Cr–Cr pairs at 4.74 Å and all at 7.01 Å", "energy_meV_per_magnetic_atom": -1.0}, {"order": "parallel spins", "energy_meV_per_magnetic_atom": 0}]}, "ground_state": {"method": "r²SCAN+U+rVV10", "program": "dft", "energy_above_hull_meV_per_atom": 36}, "notes_on_the_results": {"notes": ["By their coarse meshes of k-points, the list's energies can be several meV off.", "Spins are opposed in all of the Cr–Cr pairs at 4.74 Å. The spins form alternating (111) layers, 3.4 Å apart. The pairs that Cl bridges at over 140° are Cr–Cl–Cr at 4.74 Å (180°), all opposed.", "This is the lowest state found from seven collinear starts. The list's distances and energies, per Cr, are from rougher runs with fewer k-points, on the structure relaxed from parallel spins. With the full k-points, and relaxed only where that promised a gain, this state lies 15.4 meV per Cr below parallel spins. Relaxing this order promised next to no gain, so its structure is the one to which the parallel start relaxed. The list leaves out further states, from −0.5 up."]}}